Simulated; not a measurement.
{"conductor": "Cu (fcc)", "boundary": "Σ5 (001) twist boundary", "disorientation_deg": 36.9, "guest": "Sc", "series": ["The resistance that guests add to the Σ5 (001) twist boundary of Cu (fcc)", "The resistance that Sc adds to conductors' grain boundaries"], "method": "Landauer transmission at zero bias between two semi-infinite perfect crystals, from plane-wave PAW DFT in our DFT code, in r²SCAN, PBEsol and LAK (the meta-GGA of Lebeda, Aschebrock and Kümmel), all on one structure. The junction's potential comes from a slab of 140 atoms, with about 15 Å or more of each crystal, k-points that span 38 Å or more, a Gaussian smearing of 0.1 eV and no search for lower electronic states. Each crystal's potential comes from a bulk run of its own. The plane waves fade out smoothly around 450 eV in r²SCAN, 360 eV in PBEsol and 570 eV in LAK. The conductance per area, G, is averaged over the electrons' energies at 300 K, with the atoms at rest, and is summed over 664 inequivalent k-points in r²SCAN, which the program refined. With G₁ and G₂ the perfect crystals' ballistic conductances, the specific resistance is 1/G − (1/G₁ + 1/G₂)/2, a formula that takes the arriving electrons' directions to be randomised. 1 fΩ m² is 10⁻¹⁵ Ω m². Those sizes and methods are of the cell with 3.13 guests per nm². The clean boundary has the same cutoffs, in its own repeat.", "structure_found_by": "The clean boundary is flat, ordered and at 0 K. 11,328 trials on interatomic potentials, ranked by the learned potential PET-MAD, proposed its forms. r²SCAN relaxed the best in a periodic bicrystal, whose boundaries are about 14 Å apart, and this is the lowest that ended soundly, or the simplest that ties with it. It was then set between two perfect crystals at r²SCAN's lattice, which were held at the offset of that bicrystal's grains, and r²SCAN relaxed the 22 Å between them again, in a slab with about 7 Å or more of each. At 1.56 guests per nm², a learned potential proposed the guest's sites, r²SCAN relaxed 6 of them, and the lowest sound one was taken. Each denser cell starts from that site in a smaller repeat, with no new search, so it needn't be the lowest form at its coverage, and whether it would form wasn't calculated. Every cell was relaxed as a bicrystal with guests at one of its two boundaries, whose grains could part and slide, and then between perfect crystals as the clean one was. The guests are an ordered array, and not a random one. The dilute guest had no moment over 0.1 μB, so no cell has spin.", "tests": "On 15 ordered grain boundaries in 11 conductors, 25 Å of each crystal in the slab changed the resistance by at most 0.5%. Relaxing a region about 10 Å thicker around each of those boundaries changed its resistance by at most 2%. As a second code, SIESTA with TBtrans repeated 200 of our smaller ordered boundaries in PBEsol, on the same structures and by the same formula. Of those, 95 had a guest, and 183 were drawn at random. It gave no result on 2 more. Our DFT code's whole resistance differed from SIESTA's by a median 1.3%, and by at most 20%. In seven null tests, in which the guest was the host's own atom in a shaken supercell, the resistance came within 1.5% of the clean boundary's, and our margin for a real change is twice that. Without the refined run, what the guests add in the main method moved by a median 0.2% of the clean boundary's resistance, and by at most 3%, in 51 cells of 19 cases. A null test at copper's coherent twin was then 3.6% off, so without that run the margin is 7% at a boundary that reflects under a tenth.", "lab_check": "We found no usable measurement of what a known amount of an impurity adds to a boundary's resistance. On elemental metals' clean boundaries this method missed its lab check, as in earlier studies, since real polycrystals resisted up to several times as much.", "the_dilute_site": {"about": "In r²SCAN, PBEsol and RPBE, on r²SCAN's structures, scaled to each method's lattice, at a fixed length and at 0 K. A negative energy favours the boundary over the guest's lowest site in the bulk. In 20 tests, twice the area moved such an energy by about 0.04 eV on average (3 to 6% of the mean size), and by 0.2 eV at most. The lab check above isn't of these energies.", "sort": "in place of Cu", "distance_from_the_boundary's_plane_A": 2.63, "segregation_energy_eV": {"r²SCAN": -0.7, "PBEsol": -0.63, "RPBE": -0.6}}, "by_coverage": [{"guests_per_nm2": 1.56, "guests'_spacing_along_their_rows_and_between_those_A": [8.0, 8.0], "doubts": ["Some of these results are doubtful; see the notes after them."], "results": {"r²SCAN": {"specific_resistance_fOhm_m2": 0.312, "conductance_per_fOhm_m2": 0.8227, "perfect_crystal's_ballistic_conductance_per_fOhm_m2": 1.11, "percent_of_channels_reflected": 25.7, "percent_that_must_reflect_for_want_of_a_channel_at_the_same_wavevector_of_this_cell": 2.0, "program's_estimate_of_the_k_sum's_error_in_the_conductance_percent": 0.4}, "PBEsol": {"specific_resistance_fOhm_m2": 0.312, "conductance_per_fOhm_m2": 0.8245, "perfect_crystal's_ballistic_conductance_per_fOhm_m2": 1.11, "percent_of_channels_reflected": 25.7, "percent_that_must_reflect_for_want_of_a_channel_at_the_same_wavevector_of_this_cell": 2.0, "program's_estimate_of_the_k_sum's_error_in_the_conductance_percent": 0.4}, "LAK": {"specific_resistance_fOhm_m2": 0.315, "conductance_per_fOhm_m2": 0.819, "perfect_crystal's_ballistic_conductance_per_fOhm_m2": 1.1, "percent_of_channels_reflected": 25.8, "percent_that_must_reflect_for_want_of_a_channel_at_the_same_wavevector_of_this_cell": 2.0, "program's_estimate_of_the_k_sum's_error_in_the_conductance_percent": 0.4}}, "clean_boundary's_specific_resistance_fOhm_m2": {"r²SCAN": 0.158, "PBEsol": 0.16, "LAK": 0.156}, "added_resistance_fOhm_m2": {"r²SCAN": 0.154, "PBEsol": 0.151, "LAK": 0.159}, "added_as_percent_of_the_clean": {"r²SCAN": 97, "PBEsol": 94, "LAK": 102}, "agreement": "All 3 methods with a value have it raise the resistance, by 94% to 102%.", "in_r²SCAN": {"guest's_neighbours_within_1.25_times_its_shortest_bonds_A": {"Cu": [2.7, 2.7, 2.7, 2.7, 2.7, 2.71, 2.71, 2.71, 2.72, 2.72, 2.73, 2.73]}, "widening_over_the_clean_boundary_A": 0.11, "grains'_slide_from_the_start_A": 0.02, "largest_change_in_a_distance_under_3.5_A_from_the_start_A": 0.04, "guest's_Bader_charge_e": 1.58}, "notes_on_the_results": {"doubts": ["In r²SCAN and PBEsol and LAK this cell or the clean one lacks the second, refined self-consistent run, so their difference is less sure."]}}, {"guests_per_nm2": 3.13, "guests'_spacing_along_their_rows_and_between_those_A": [5.7, 5.7], "doubts": ["Some of these results are doubtful; see the notes after them."], "results": {"r²SCAN": {"specific_resistance_fOhm_m2": 0.385, "conductance_per_fOhm_m2": 0.7757, "perfect_crystal's_ballistic_conductance_per_fOhm_m2": 1.11, "percent_of_channels_reflected": 29.8, "percent_that_must_reflect_for_want_of_a_channel_at_the_same_wavevector_of_this_cell": 5.0, "program's_estimate_of_the_k_sum's_error_in_the_conductance_percent": 0.5}, "PBEsol": {"specific_resistance_fOhm_m2": 0.388, "conductance_per_fOhm_m2": 0.7757, "perfect_crystal's_ballistic_conductance_per_fOhm_m2": 1.11, "percent_of_channels_reflected": 30.1, "percent_that_must_reflect_for_want_of_a_channel_at_the_same_wavevector_of_this_cell": 5.0, "program's_estimate_of_the_k_sum's_error_in_the_conductance_percent": 0.5}, "LAK": {"specific_resistance_fOhm_m2": 0.389, "conductance_per_fOhm_m2": 0.7716, "perfect_crystal's_ballistic_conductance_per_fOhm_m2": 1.1, "percent_of_channels_reflected": 30.0, "percent_that_must_reflect_for_want_of_a_channel_at_the_same_wavevector_of_this_cell": 5.0, "program's_estimate_of_the_k_sum's_error_in_the_conductance_percent": 0.4}}, "clean_boundary's_specific_resistance_fOhm_m2": {"r²SCAN": 0.158, "PBEsol": 0.16, "LAK": 0.156}, "added_resistance_fOhm_m2": {"r²SCAN": 0.227, "PBEsol": 0.228, "LAK": 0.233}, "added_as_percent_of_the_clean": {"r²SCAN": 143, "PBEsol": 142, "LAK": 149}, "agreement": "All 3 methods with a value have it raise the resistance, by 142% to 149%.", "in_r²SCAN": {"guest's_neighbours_within_1.25_times_its_shortest_bonds_A": {"Cu": [2.71, 2.72, 2.72, 2.73, 2.73, 2.73, 2.73, 2.73, 2.8, 2.8, 2.81, 2.81, 3.3, 3.3, 3.32, 3.32]}, "widening_over_the_clean_boundary_A": 0.21, "grains'_slide_from_the_start_A": 0.04, "largest_change_in_a_distance_under_3.5_A_from_the_start_A": 0.33, "guest's_Bader_charge_e": 1.6}, "notes_on_the_results": {"doubts": ["In r²SCAN and PBEsol and LAK this cell or the clean one lacks the second, refined self-consistent run, so their difference is less sure."]}}], "the_boundary": {"about": "In r²SCAN, for the clean boundary in the periodic bicrystal. A bond joins atoms within 3.05 Å. An atom is disturbed if its neighbours lie, as a root mean square, over a tenth of the shortest bond from their places in either grain.", "lattice_constants_A": [3.576, 3.576, 3.576], "energy_J_m2": 0.824, "excess_volume_A3_per_A2": 0.3, "repeat's_area_A2": 32.0, "the_boundary's_plane_is": "no mirror or glide plane", "disturbed_atoms_per_nm2": 31.3, "net_bonds_missing_per_nm2": 25.0, "shortest_distances_A": {"bicrystal": {"Cu–Cu": 2.35}, "bulk": {"Cu–Cu": 2.53}}}, "structure_at_3.13_guests_per_nm2": {"guest's_place_among_the_atoms_between_counted_from_0": 24, "repeat_in_the_plane_A": [[5.6536, 0.0, 0.0], [0.0, 5.6536, 0.0]], "lower_crystal": {"fills_the_heights_below_A": 2.815, "vectors_A": [[-1.1307, 2.2614, 0.0], [-2.2614, -1.1307, 0.0], [1.6961, -0.5654, 1.7878]], "atoms_A": [["Cu", 2.513, 1.996, 5.497]]}, "atoms_between_A": [["Cu", 0.819, 2.562, 3.712], ["Cu", 4.206, 1.432, 3.712], ["Cu", 1.948, 0.304, 3.711], ["Cu", 5.339, 4.824, 3.714], ["Cu", 3.077, 3.691, 3.712], ["Cu", 2.512, 1.998, 5.505], ["Cu", 0.244, 0.869, 5.502], ["Cu", 3.641, 5.385, 5.502], ["Cu", 1.382, 4.265, 5.502], ["Cu", 4.779, 3.128, 5.502], ["Cu", 4.202, 1.425, 7.287], ["Cu", 0.82, 2.573, 7.286], ["Cu", 1.937, 0.308, 7.286], ["Cu", 3.085, 3.69, 7.287], ["Cu", 5.338, 4.827, 7.3], ["Cu", 1.379, 4.264, 9.083], ["Cu", 3.64, 5.391, 9.084], ["Cu", 4.774, 3.132, 9.083], ["Cu", 0.248, 0.871, 9.085], ["Cu", 2.508, 1.998, 9.096], ["Cu", 2.79, 3.676, 10.982], ["Cu", 4.188, 1.726, 10.985], ["Cu", 0.833, 2.273, 11.0], ["Cu", 2.243, 0.321, 11.004], ["Sc", 5.337, 4.833, 11.149], ["Cu", 2.498, 2.024, 12.978], ["Cu", 3.601, 4.314, 13.183], ["Cu", 4.778, 0.909, 13.189], ["Cu", 0.209, 3.134, 13.192], ["Cu", 1.375, 5.398, 13.197], ["Cu", 5.315, 4.851, 14.946], ["Cu", 1.921, 3.697, 14.948], ["Cu", 4.16, 2.597, 14.946], ["Cu", 3.062, 0.357, 14.95], ["Cu", 0.82, 1.456, 14.952], ["Cu", 1.363, 5.411, 16.735], ["Cu", 0.219, 3.154, 16.735], ["Cu", 4.759, 0.902, 16.735], ["Cu", 3.615, 4.297, 16.735], ["Cu", 2.49, 2.028, 16.747], ["Cu", 5.315, 4.856, 18.518], ["Cu", 3.054, 0.336, 18.529], ["Cu", 0.795, 1.463, 18.529], ["Cu", 4.182, 2.595, 18.529], ["Cu", 1.922, 3.722, 18.53], ["Cu", 3.619, 4.294, 20.314], ["Cu", 1.356, 5.421, 20.314], ["Cu", 4.75, 0.899, 20.314], ["Cu", 2.487, 2.03, 20.324], ["Cu", 0.224, 3.162, 20.315], ["Cu", 4.183, 2.597, 22.105], ["Cu", 3.052, 0.335, 22.105], ["Cu", 1.921, 3.729, 22.105], ["Cu", 0.789, 1.466, 22.105], ["Cu", 5.313, 4.858, 22.105], ["Cu", 0.225, 3.164, 23.896], ["Cu", 4.746, 0.902, 23.896], ["Cu", 3.616, 4.293, 23.896], ["Cu", 2.485, 2.033, 23.896], ["Cu", 1.354, 5.426, 23.896]], "upper_crystal": {"fills_the_heights_above_A": 24.793, "vectors_A": [[-2.2614, 1.1307, 0.0], [-1.1307, -2.2614, 0.0], [1.6961, 0.5654, 1.7878]], "atoms_A": [["Cu", 2.484, 2.034, 20.323]]}}, "run_times": ["r²SCAN relaxation between two leads, in our DFT code (100 atoms): 19 s on one H200.", "r²SCAN relaxation of a bicrystal and its third vector, in our DFT code, 2 runs (150 atoms): 115 to 230 s each on 32 vCPUs (AMD EPYC, Intel Xeon).", "r²SCAN relaxation between two leads, in our DFT code, 2 runs (100 to 190 atoms): 129 to 355 s each on 32 vCPUs (AMD EPYC, Intel Xeon).", "r²SCAN transmission in our DFT code, 2 runs (140 to 270 atoms): 97 to 275 s each on one H100.", "PBEsol transmission in our DFT code, 2 runs (140 to 270 atoms): 92 to 207 s each on one H100.", "LAK transmission in our DFT code, 2 runs (140 to 270 atoms): 154 to 364 s each on one H100.", "r²SCAN transmission in our DFT code (140 atoms): 1,951 s on 32 vCPUs (Intel Xeon).", "PBEsol transmission in our DFT code (140 atoms): 2,868 s on 32 vCPUs (Intel Xeon).", "LAK transmission in our DFT code (140 atoms): 1,761 s on 32 vCPUs (AMD EPYC).", "r²SCAN relaxation of a bicrystal and its third vector, in our DFT code, 2 runs (75 atoms): 81 to 255 s each on 16 vCPUs (AMD EPYC, Intel Xeon)."]}